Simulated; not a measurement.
{"material": "amorphous Ge₂₆As₁₉Sn₅Te₅₀", "family": "selector and phase-change alloys", "design": {"base": "Te", "second": "Ge", "second_percent": 26, "third": "Sn", "third_percent": 5, "fourth": "As", "fourth_percent": 19}, "nominal_atomic_percent": {"As": 19.0, "Ge": 26.0, "Sn": 5.0, "Te": 50.0}, "method": "One cell of this glass, which learned potentials quenched from the melt and DFT then relaxed. One cell's values scatter about the glass's. The melts were cooled under a load, which was chosen to bring six trial glasses near their measured densities. So fast a quench leaves more disorder than a real glass has, and the composition may really crystallise or unmix. VASP then calculated the cells in r²SCAN+rVV10 at one k-point, without spin. A cell counts as relaxed if no force is over 0.15 eV/Å. A learned potential proposes how the ions follow a strain or a field, and directions in which it slides are pinned. That can leave one cell's modulus a fifth too high. The moduli are Voigt's averages, an upper bound. Neighbours are counted within 0.4 Å of the sum of their covalent radii but not across four-membered rings, and their means are over the atoms. The mean bond length averages each kind of bond's median. The formation energy is from the elements' crystals and molecules, whose runs had their own cutoff and k-meshes, with no correction. The electrons' responses are plain r²SCAN's. The spectrum is of independent electrons on a finer mesh, with the empty bands raised by HSE06's shift. Tauc's line is fitted where α is 100,000 to 400,000 per cm. The index is at 1550 nm, from that spectrum alone. The index leaves out the defects' absorption, below the Tauc gap or under 0.25 eV in r²SCAN. A nearly gapless cell's index can be a fifth from the others'.", "check_against_measurements": {"summary": "Against measurements on chalcogenide films and glasses, this method's mean error, and its root-mean-square error in a change, were: density 3% low and 4% (32 cases, and 1 with no value); Young's modulus 14% low and 20% (32 cases); index 7% high and 11% (18 cases); dielectric constant κ 4% high and 24% (8 cases, and 2 with no value); Tauc gap 22% low and 29% (27 cases). Over amorphous materials of all sorts, they were 1% high and 2% for 50 bond lengths, and 1% high and 13% for 53 coordination numbers. Between like materials the Tauc gap did no better than predicting no change. There were too few cases to judge dielectric constant κ. No formation energy or thermal conductivity was compared.", "properties": {"density": {"bar": "met", "least_change_taken_as_resolved": "10%"}, "Young's modulus": {"bar": "missed, with an error in a change of 20%, against a bar of 13% and 44% for predicting no change", "least_change_taken_as_resolved": "22%"}, "refractive index": {"bar": "missed, with an error in a change of 11%, against a bar of 3.5% and 22% for predicting no change", "least_change_taken_as_resolved": "13%"}, "mean bond length": {"bar": "missed, with an error in a change of 2.7% among films, against a bar of 2% and 22% for predicting no change", "least_change_taken_as_resolved": "4%"}, "mean coordination number": {"bar": "missed, with an error in a change of 13% (15% among films), against a bar of 10% and 69% for predicting no change", "least_change_taken_as_resolved": "17%"}}, "failed": {"Tauc gap, between like materials": "an error in a change of 29%, against a bar of 9% and 24% for predicting no change"}}, "atoms_in_the_cell": {"As": 18, "Ge": 25, "Sn": 5, "Te": 48}, "density_g_per_cm3": 5.507, "youngs_modulus_gpa": 25.643, "mean_coordination": 2.771, "mean_bond_length_angstrom": 2.679, "formation_energy_ev_per_atom": 0.05, "static_dielectric_constant": 29.992, "refractive_index": 4.652, "tauc_gap_ev": 0.53, "bulk_modulus_gpa": 17.675, "shear_modulus_gpa": 10.19, "electronic_dielectric_constant": 16.575, "hse06_gap_between_levels_at_gamma_ev": 0.725, "failures": [], "structure_from_the_learned_potential": {"cubic_cell_side_angstrom": 14.424, "positions_angstrom": {"As": [[7.988, 12.659, 10.331], [10.793, 3.369, 10.481], [2.848, 4.157, 4.043], [8.295, 8.672, 9.003], [10.84, 14.331, 1.114], [0.853, 5.837, 9.373], [5.225, 4.442, 3.3], [8.116, 5.703, 5.032], [7.094, 7.891, 5.743], [10.177, 7.328, 14.126], [3.479, 4.874, 6.319], [11.666, 12.362, 3.811], [9.286, 8.583, 6.724], [12.365, 12.419, 1.439], [4.958, 6.569, 1.978], [13.688, 7.542, 12.26], [9.616, 13.623, 3.195], [6.272, 7.423, 8.095]], "Ge": [[1.992, 1.373, 7.407], [1.13, 4.981, 7.097], [2.773, 0.539, 13.963], [5.031, 6.056, 13.988], [6.258, 13.554, 0.816], [0.048, 2.054, 4.302], [6.369, 4.081, 10.917], [0.819, 9.048, 5.943], [6.044, 12.103, 11.7], [10.502, 1.698, 4.786], [4.438, 12.856, 8.18], [8.156, 0.055, 7.021], [7.829, 11.048, 8.439], [3.942, 9.432, 7.38], [14.014, 12.304, 8.382], [2.645, 9.251, 2.647], [5.205, 2.755, 1.511], [11.609, 6.249, 12.489], [0.215, 13.399, 1.741], [1.766, 6.409, 3.43], [1.029, 12.468, 4.04], [9.189, 10.894, 0.237], [8.969, 6.804, 2.977], [12.721, 9.136, 10.655], [12.144, 7.562, 1.135]], "Sn": [[4.269, 7.663, 10.601], [12.038, 12.121, 12.348], [7.926, 2.527, 4.052], [11.852, 3.242, 1.482], [1.417, 5.391, 12.916]], "Te": [[4.666, 11.188, 0.788], [0.21, 1.617, 1.484], [2.312, 0.506, 5.004], [11.803, 3.897, 4.378], [9.317, 13.412, 13.619], [9.696, 2.129, 7.274], [7.667, 1.995, 1.16], [6.963, 8.278, 2.144], [1.06, 1.897, 11.213], [11.085, 8.342, 3.369], [6.018, 11.26, 6.551], [2.07, 14.296, 9.571], [8.563, 2.578, 11.566], [6.921, 6.405, 12.225], [0.066, 9.825, 3.377], [6.525, 0.202, 5.011], [5.278, 14.42, 12.667], [12.39, 7.948, 8.368], [1.702, 8.255, 8.992], [4.141, 11.077, 10.277], [14.233, 6.353, 5.324], [4.019, 3.626, 13.727], [10.359, 6.004, 10.238], [3.55, 8.048, 4.967], [12.782, 10.261, 6.88], [2.115, 11.439, 6.907], [3.099, 4.815, 10.419], [0.046, 11.049, 10.756], [14.207, 2.755, 7.439], [6.618, 0.139, 9.168], [3.579, 11.72, 3.46], [8.009, 11.668, 2.575], [7.144, 4.949, 8.456], [13.777, 5.504, 1.31], [4.102, 0.443, 2.068], [12.687, 14.421, 5.169], [6.83, 10.23, 13.34], [13.198, 0.57, 12.102], [9.762, 12.376, 7.191], [10.366, 9.929, 11.378], [4.218, 2.707, 7.577], [9.319, 5.172, 0.937], [10.21, 6.129, 6.547], [1.541, 12.587, 14.07], [13.652, 9.264, 14.255], [3.089, 7.774, 13.418], [12.333, 3.773, 12.683], [11.772, 13.956, 9.917]]}}, "structure_relaxed_by_dft": {"cubic_cell_side_angstrom": 14.391, "positions_angstrom": {"As": [[8.071, 12.637, 10.097], [10.768, 3.486, 10.439], [2.625, 4.153, 3.959], [8.034, 8.588, 9.029], [10.784, 14.245, 1.306], [0.865, 5.731, 9.459], [5.053, 4.453, 3.335], [7.953, 5.603, 5.067], [7.066, 7.823, 5.82], [10.145, 7.42, 14.232], [3.313, 4.847, 6.227], [11.821, 12.134, 3.838], [9.288, 8.389, 6.848], [12.383, 12.348, 1.438], [4.842, 6.582, 2.02], [13.597, 7.698, 12.327], [9.693, 13.331, 3.412], [6.14, 7.13, 8.079]], "Ge": [[1.877, 1.31, 7.56], [1.007, 4.955, 7.114], [2.97, 0.431, 13.782], [4.877, 6.022, 13.993], [6.392, 13.532, 0.949], [0.029, 2.12, 4.242], [6.393, 3.941, 11.078], [0.819, 9.042, 6.14], [6.21, 12.058, 11.604], [10.59, 1.555, 4.607], [4.256, 12.912, 8.227], [8.128, 0.011, 6.794], [7.712, 10.972, 8.269], [4.091, 9.403, 7.466], [14.023, 12.372, 8.437], [2.665, 9.215, 2.737], [5.024, 2.826, 1.475], [11.525, 6.377, 12.528], [0.214, 13.444, 1.498], [1.595, 6.446, 3.425], [1.351, 12.579, 3.597], [9.338, 10.809, 0.233], [8.919, 6.696, 3.049], [12.629, 9.211, 10.633], [12.138, 7.612, 1.229]], "Sn": [[4.261, 7.606, 10.575], [12.025, 12.23, 12.352], [8.085, 2.612, 3.816], [11.759, 3.097, 1.291], [1.245, 5.578, 12.856]], "Te": [[4.985, 11.045, 0.652], [0.184, 1.659, 1.288], [2.314, 0.191, 5.239], [11.971, 3.76, 4.2], [9.318, 13.413, 13.693], [9.707, 2.058, 7.062], [7.491, 2.205, 0.949], [6.918, 8.235, 2.229], [0.866, 2.317, 11.093], [11.124, 8.166, 3.556], [5.844, 11.417, 6.489], [2.231, 0.132, 9.872], [8.659, 2.463, 11.567], [6.863, 6.313, 12.323], [0.177, 10.174, 3.593], [6.63, 0.312, 4.67], [5.558, 14.343, 12.693], [12.265, 7.902, 8.422], [1.664, 8.17, 9.006], [4.148, 11.153, 10.332], [14.081, 6.373, 5.367], [3.736, 3.647, 13.711], [10.139, 6.075, 10.344], [3.46, 8.017, 5.068], [12.752, 10.328, 7.04], [2.14, 11.283, 7.149], [3.221, 4.8, 10.298], [0.046, 11.06, 10.761], [14.047, 2.663, 7.276], [6.637, 0.139, 9.002], [3.788, 11.637, 3.34], [8.134, 11.395, 2.618], [7.208, 4.708, 8.604], [13.757, 5.486, 1.217], [3.991, 0.483, 1.965], [12.781, 14.291, 5.145], [7.005, 10.113, 13.174], [13.239, 0.687, 12.05], [9.659, 12.231, 6.901], [10.302, 10.154, 11.252], [4.117, 2.622, 7.336], [9.309, 5.176, 0.913], [10.062, 5.877, 6.603], [1.621, 12.481, 13.919], [13.506, 9.441, 14.293], [3.036, 7.867, 13.387], [12.337, 3.914, 12.617], [11.79, 14.027, 9.891]]}}, "run_times": ["melt and quench on a learned NEP in LAMMPS, and an anneal on PET-MAD-S 1.6, 6 runs (96 to 104 atoms): 677 to 746 s each on 4 vCPUs (Intel Xeon).", "r²SCAN+rVV10 relaxation in VASP, 6 runs (96 to 104 atoms): 794 to 2,259 s each on 16 vCPUs (AMD EPYC, Intel Xeon).", "r²SCAN response to a field in VASP, 2 runs (96 atoms): 1,524 to 1,848 s each on 16 vCPUs (Intel Xeon).", "r²SCAN+rVV10 force constants in VASP, 2 runs (96 atoms): 527 to 1,161 s each on 16 vCPUs (AMD EPYC, Intel Xeon).", "r²SCAN+rVV10 elastic constants in VASP, 6 runs (96 to 104 atoms): 891 to 2,037 s each on 16 vCPUs (AMD EPYC, Intel Xeon).", "HSE06 levels in VASP, 4 runs (96 to 104 atoms): 186 to 212 s each on 16 vCPUs (AMD EPYC, Intel Xeon).", "r²SCAN optical spectrum in VASP, 4 runs (96 to 104 atoms): 318 to 887 s each on 16 vCPUs (AMD EPYC, Intel Xeon).", "r²SCAN response to a field in VASP, with no result, 2 runs: 114 to 115 s each on 16 vCPUs (AMD EPYC)."]}